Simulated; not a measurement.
{"formula": "Mg3ZrFe8", "space_group": "R3m", "property": "Bader charges", "method": {"name": "r²SCAN, with Bader's analysis of the density", "program": "our DFT code", "known_error": "In our tests on over 100 crystals, our DFT code's and VASP's mean charges of an element differed by 0.01 e in the median, and by about 0.3 e at most, in perchlorates, where our DFT code's match a calculation with all the electrons."}, "notes": ["Sites are numbered by element in the order of the structure's list, and are given only where an element's atoms differ by 0.05 e or more.", "A Bader charge is not an oxidation state: in a salt it's usually smaller, and in an alloy it also counts how the atoms share the space.", "Our own script averages the atoms' charges, and gives any maximum of the density on a bond between two like atoms of a non-metal or metalloid to those atoms.", "Electrons between the atoms, as in an electride, count as an atom's unless the density has a maximum there.", "The remaining notes are on the crystal's structure and ground state.", "r²SCAN puts the magnetic metals Cr, Fe and Co too low in energy beside many of their compounds, so one that has been made can seem unstable, most of all where that element is among its competing phases.", "r²SCAN can give a metal moments that are too large, or that the real one lacks, and can choose the wrong order."], "values": {"mean_charges_e": {"Mg": 1.55, "Zr": 1.29, "Fe": -0.74}, "charges_of_unlike_sites_e": {"Fe1": -0.67, "Fe2": -0.81, "Fe3": -0.72, "Fe4": -0.77}, "mean_basin_volumes_Å3": {"Mg": 5.9, "Zr": 15.3, "Fe": 17.6}}, "structure": {"cell": {"a": 4.969, "c": 24.361}, "sites": [["Mg", "3a", 0, 0, 0], ["Mg", "3a", 0, 0, 0.1242], ["Mg", "3a", 0, 0, 0.4972], ["Zr", "3a", 0, 0, 0.623], ["Fe", "3a", 0, 0, 0.3105], ["Fe", "3a", 0, 0, 0.8115], ["Fe", "9b", 0.1664, 0.8336, 0.8943], ["Fe", "9b", 0.1671, 0.8329, 0.3946]], "relaxed_in": "r²SCAN", "starting_structure": "a calculated one from the Alexandria database"}, "ground_state": {"method": "r²SCAN", "program": "our DFT code", "energy_above_hull_meV_per_atom": 112, "magnetic_order": "ferrimagnetic"}, "run_times": {"this_property": ["Our DFT code, r²SCAN single point with Bader charges (12 atoms, 512 k-points, spin-polarised): 49 s on 16 vCPUs (AMD EPYC)."]}}